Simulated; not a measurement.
{"formula": "ZrRuAs", "space_group": "P-62m", "property": "electric field gradients and quadrupole couplings", "method": {"name": "r²SCAN", "program": "dft", "known_error": "In our tests on 74 crystals, 83 quadrupole couplings of various elements lay typically 10% from the measured ones, and within 25% four times in five, though small ones can be far off."}, "notes": ["The gradients are for atoms at rest. Vzz is the tensor's principal value of largest size. A coupling is the size of eQVzz/h, for the isotope's tabulated quadrupole moment Q (Stone, IAEA, INDC(NDS)-0833, 2021). A site's number counts its element's sites in the structure's order."], "caution": "Some of these results are doubtful; see the notes after them.", "values": {"sites": {"Zr": {"Vzz_1e21_V_per_m2": -4.09, "asymmetry": 0.43, "isotope": "91Zr", "quadrupole_coupling_size_MHz": 17.4, "highest_NQR_line_MHz": 5.05}, "Ru": {"Vzz_1e21_V_per_m2": -4.01, "asymmetry": 0.74, "isotope": "101Ru", "quadrupole_coupling_size_MHz": 44.6, "highest_NQR_line_MHz": 12.3}, "As1": {"Vzz_1e21_V_per_m2": -3.08, "asymmetry": 0.0, "Vzz_axis": "along c", "isotope": "75As", "quadrupole_coupling_size_MHz": 23.1, "highest_NQR_line_MHz": 11.6}, "As2": {"Vzz_1e21_V_per_m2": -3.3, "asymmetry": 0.0, "Vzz_axis": "along c", "isotope": "75As", "quadrupole_coupling_size_MHz": 24.8, "highest_NQR_line_MHz": 12.4}}}, "structure": {"cell": {"a": 6.59, "c": 3.926}, "sites": [["Zr", "3f", 0.4182, 0, 0], ["Ru", "3g", 0.7559, 0, 0.5], ["As", "1a", 0, 0, 0], ["As", "2d", "1/3", "2/3", 0.5]], "relaxed_in": "r²SCAN", "starting_structure": "a calculated one from the Materials Project"}, "ground_state": {"method": "r²SCAN", "program": "dft", "energy_above_hull_meV_per_atom": 7, "magnetic_order": "none"}, "notes_on_the_results": {"notes": ["By Löwdin's projections, As1's p orbital along the axis of Vzz holds 1.22 electrons, and the two across it 1.20 each on average; As2's p orbital along the axis of Vzz holds 1.28 electrons, and the two across it 1.24 each on average. These counts move charge from anions to cations, so they compare only between sites with like neighbours, and to about 0.03 electron. So small an imbalance says little about the gradient.", "At Zr and Ru, a coarser mesh of k-points may change the gradient by up to a quarter, or by 0.04 × 10²¹ V/m² where it is small.", "The remaining notes are on the crystal's structure and ground state.", "The crystal lies 7 meV per atom above another structure of this formula, one built by analogy with a form of ZrRuP, in space group Pnma."]}, "run_times": {"this_property": ["r²SCAN single point with electric field gradients (9 atoms, 3,549 k-points): 11 s on 16 vCPUs (AMD EPYC).", "r²SCAN single point with electric field gradients (9 atoms, 1,600 k-points): 21 s on 4 vCPUs (AMD EPYC).", "r²SCAN single point (9 atoms, 832 k-points): 54 s on 4 vCPUs (AMD EPYC).", "Together these used 7.9 vCPU-minutes."]}}